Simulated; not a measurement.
{"formula": "KSbSe2", "space_group": "P-1", "property": "an insulator's gap by self-consistent GW, the same whatever the starting functional", "method": {"name": "QSGW, starting from the crystal as relaxed in r²SCAN+rVV10", "program": "VASP 6.6.1; our DFT code", "as_run": ["QSGW, by VASP on top of our DFT code's G₀W₀, on the structure that r²SCAN+rVV10 relaxed in our DFT code, without spin–orbit coupling or phonons. Starting from HSE06, the levels and orbitals are iterated in both G and the screening."], "by_quantity": ["band gap, least direct gap: QSGW"], "in_general": "Quasiparticle self-consistent GW iterates the levels and orbitals until they reproduce themselves, so it doesn't depend on the starting functional. Its screening lacks the attraction between electrons and holes and is too weak, so its gaps were 0.55 eV wider than measured ones on average over 154 crystals (Großmann and colleagues, 2025). Spin–orbit coupling and phonons, which both narrow gaps, are left out. Our DFT code calculates the first step and VASP the further cycles. Our own scripts extrapolate the first step in plane waves and k-points, add the cycles' change, corrected for their coarse mesh, and interpolate onto denser bands."}, "notes": ["QSGW, by VASP on top of our DFT code's G₀W₀, on the structure that r²SCAN+rVV10 relaxed in our DFT code, without spin–orbit coupling or phonons. Starting from HSE06, the levels and orbitals are iterated in both G and the screening."], "structure": {"cell": {"a": 6.435, "b": 6.435, "c": 12.427, "alpha": 99.34, "beta": 99.13, "gamma": 103.32}, "sites": [["K", "2i", 0.063, 0.3236, 0.1538], ["K", "2i", 0.4125, 0.7244, 0.5868], ["Sb", "2i", 0.0772, 0.1989, 0.65], ["Sb", "2i", 0.4897, 0.7742, 0.087], ["Se", "2i", 0.0681, 0.216, 0.4066], ["Se", "2i", 0.1009, 0.2142, 0.8796], ["Se", "2i", 0.4757, 0.8155, 0.8628], ["Se", "2i", 0.493, 0.2524, 0.6753]], "relaxed_in": "r²SCAN+rVV10", "starting_structure": "a measured one from the Crystallography Open Database"}, "values": {"band_gap_by_QSGW_in_eV": 2.88, "least_direct_gap_by_QSGW_in_eV": 2.9}, "notes_on_the_results": {"notes": ["Band gap by QSGW: 2.88 eV, indirect, from the zone-boundary point k = (0.5, −0.5, 0) to the zone-boundary point k = (0.5, 0, −0.5). The least direct gap is 2.90 eV, at the zone-boundary point k = (0.5, −0.5, 0). Other k-points, in another valley or along a flat band, lie so near an edge in energy that whether the gap is direct is too close to tell. Taken at face value, the valence band is 0.03 eV lower at the zone-boundary point k = (0, 0.5, 0) than at the zone-boundary point k = (0.5, −0.5, 0), and the conduction band is about as high at a point near k = (−0.48, 0.43, 0.18) as at the zone-boundary point k = (0.5, 0, −0.5). Here k is in the reciprocal axes of the conventional cell.", "Between the two edge states HSE06 gives a gap of 2.12 eV, one step of GW from it gives 2.65 and QSGW gives 2.88.", "Spin–orbit coupling narrows r²SCAN's gap by 0.04 eV, which isn't included."], "on_the_method": {"caveats": ["The numerical error is about ±0.12 eV, its largest part from the first step's extrapolations."], "uncertainty_of_the_calculation": {"band gap": "0.12 eV"}}}, "run_times": {"this_calculation": ["Our DFT code, G₀W₀@HSE06 quasiparticle energies with their ground state (16 atoms, 4 k-points, 1,210 bands, 100 eV screening cutoff): 50 s on 16 vCPUs (AMD EPYC).", "Our DFT code, G₀W₀@HSE06 quasiparticle energies with their ground state (16 atoms, 12 k-points, 1,210 bands, 100 eV screening cutoff): 41 s on 60 vCPUs (AMD EPYC).", "Our DFT code, G₀W₀@r²SCAN quasiparticle energies with their ground state, 2 runs (16 atoms, 2 k-points): 51 s (1,210 bands, 100 eV screening cutoff) and 85 s (1,306 bands, 105 eV screening cutoff) on 4 vCPUs (Intel Xeon).", "Our DFT code, G₀W₀@r²SCAN quasiparticle energies with their ground state (16 atoms, 2 k-points, 2,452 bands, 165 eV screening cutoff): 30 s on 16 vCPUs (AMD EPYC).", "Our DFT code, G₀W₀@r²SCAN quasiparticle energies with their ground state (16 atoms, 2 k-points, 4,729 bands, 260 eV screening cutoff): 56 s on 60 vCPUs (AMD EPYC).", "Our DFT code, r²SCAN+rVV10 single point with band energies (16 atoms, 24 k-points, bands at 6 k-points): 9 s on 16 vCPUs (Intel Xeon).", "Our DFT code, r²SCAN single point, 2 runs (16 atoms): 10 s (24 k-points) and 1.7 min (100 k-points) on 4 vCPUs (Intel Xeon).", "Our DFT code, r²SCAN single point with band energies, 2 runs (16 atoms, 24 k-points): 18 s (bands at 90 k-points) and 21 s (bands at 108 k-points) on 16 vCPUs (Intel Xeon).", "Our DFT code, r²SCAN single point with band energies, 2 runs (16 atoms, 24 k-points): 19 s (bands at 4 k-points) and 48 s (bands at 45 k-points) on 4 vCPUs (Intel Xeon Platinum 8488C).", "Our DFT code, r²SCAN+SOC single point with band energies (16 atoms, 24 k-points, with a search for the band edges over many further k-points): 4.0 min on 16 vCPUs (Intel Xeon)."]}}